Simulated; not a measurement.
{"formula": "Pa3Sb4", "space_group": "I-43d", "property": "surface energy and work function", "of": {"face": "(2 1 1)", "terminations": ["Sb, with Sb at 0.59 Å and Pa at 1.06 Å beneath it as cut", "Sb, with Pa at 1.18 Å beneath it as cut"]}, "method": {"name": "r²SCAN+rVV10 on a slab", "program": "dft", "known_error": "In our r²SCAN tests on four faces of Fe and Ni, work functions were 0.25 to 1.0 eV too low, and Fe's mean surface energy matched measurement; other magnets' are untested."}, "notes": ["The slab was started in the crystal's magnetic order, and no other was tried at the face.", "Its f electrons can settle in other orbitals than the crystal's, which isn't checked directly. In our tests that moved a metal's surface energy by about 0.1 J/m², and made an oxide's far too high.", "The surface stress is rough: in our test on one face of a metal, it went from 0.8 to 1.9 N/m with the mesh and the thickness.", "The moments are sizes, for each element's outermost atoms, however deep those lie. Each is within a sphere whose radius is about 0.4 of its atom's shortest bond, so a change in that bond at the face changes the value by that alone.", "The cut parts a slightly buckled plane of atoms, and a face that ends in the whole plane can have very different values.", "The cut breaks 19.5 Pa–Sb (3.13 to 3.21 Å) bonds per nm², for the two new faces together.", "The slab's two sides differ, so its energy and stress are their means, and any pair of numbers is in the order of the terminations.", "The slab is bare and stoichiometric. A learned potential (PET-OMat) chose its cut and starting positions, from which r²SCAN+rVV10 relaxed it, with its middle held. A reconstruction may have been missed, and no other thickness was tried.", "The values leave out spin–orbit coupling.", "The remaining notes are on the crystal's structure and ground state.", "Few compounds of Pa have been made, so a missing competing phase is likelier than usual.", "A partly filled 5f shell has several states in r²SCAN, and a calculation can end in one that is up to 0.1 eV per atom above the lowest, with another gap and another ranking of the magnetic orders. In our tests, r²SCAN's volumes for metals with moments on uranium, plutonium or americium ran from 6% too small to 15% too large.", "The ground state's moments on protactinium are the spins alone, without the orbital moments that spin–orbit coupling brings. The real moments on protactinium, and their order, may be quite different, and in many such metals they vanish.", "DFT can miss strong correlation in the 5f bands of protactinium, so the real states at the Fermi level may be quite different.", "r²SCAN+rVV10 can give a metal moments that are too large, or that the real one lacks, and can choose the wrong order."], "caution": "Some of these results are doubtful; see the notes after them.", "structure": {"cell": {"a": 9.157}, "sites": [["Pa", "12a", 0.375, 0, 0.25], ["Sb", "16c", 0.0793, 0.0793, 0.0793]], "relaxed_in": "r²SCAN+rVV10", "starting_structure": "a calculated one from the Materials Project", "slab": {"atoms": 42, "thickness_A": 11.2, "surface_cell": {"a": 7.93, "b": 12.95, "gamma": 90.0}}}, "values": {"mean_surface_energy_J_per_m2": 1.17, "work_function_eV": [4.71, 4.18], "mean_tensile_surface_stress_averaged_over_directions_N_per_m": 1.0, "outer_atoms_move_out_from_slab_middle_A": [{"Sb": -0.12}, {"Sb": -0.01}], "moment_within_spheres_of_topmost_atoms_μB": [{"Pa": 0.82}, {"Pa": 1.11}], "their_moment_within_spheres_in_the_crystal_μB": [{"Pa": 0.85}, {"Pa": 0.85}]}, "ground_state": {"method": "r²SCAN+rVV10", "program": "dft", "energy_above_hull_meV_per_atom": 0, "magnetic_order": "ferromagnetic"}, "notes_on_the_results": {"notes": ["The final run, on a finer mesh than the relaxation's, leaves forces of up to 0.16 eV/Å, so the moves are rough.", "Another cut of this face gives 1.21 J/m², as the mean of its two sides.", "The remaining notes are on the crystal's structure and ground state.", "Spin–orbit coupling takes the ground state's density of states at the Fermi level from 1.41 to 1.78 per eV per atom. So large a change may come from a sharp peak, and is then unreliable."]}, "run_times": {"this_property": ["The learned potential PET-OMat, first guess at the structure, which DFT may not use (14 atoms): 8 s on 4 vCPUs (AMD EPYC).", "The learned potential PET-OMat, screening and relaxations of candidate slabs, 4 runs: from 34 s (at most 96 atoms, 1 face) to 1.7 min (at most 96 atoms, 7 faces) on 16 vCPUs, summing to 4.7 min.", "r²SCAN+rVV10 relaxation in a fixed cell, 5 runs (spin-polarised, cell with vacuum): from 4.3 min (28 atoms, 25 k-points, 7 steps) to 9.0 min (42 atoms, 15 k-points, 6 steps) on 16 vCPUs, summing to 31 min.", "r²SCAN+rVV10 relaxation in a fixed cell, 2 runs (spin-polarised, cell with vacuum): 10 min (84 atoms, 8 k-points, 8 steps) and 21 min (56 atoms, 15 k-points, 10 steps) on 32 vCPUs.", "r²SCAN+rVV10 relaxation in a fixed cell (42 atoms, 16 k-points, spin-polarised, cell with vacuum, 6 steps): 27 s on one H100 GPU.", "r²SCAN+rVV10 single point, 3 runs (spin-polarised): from 16 s (14 atoms, 540 k-points) to 23 s (42 atoms, 35 k-points, cell with vacuum) on one H100 GPU, summing to 55 s.", "r²SCAN+rVV10 single point, 8 runs (spin-polarised): from 3.6 min (28 atoms, 49 k-points, cell with vacuum) to 14 min (42 atoms, 36 k-points, cell with vacuum) on 16 vCPUs, summing to 64 min.", "r²SCAN+rVV10 single point, 2 runs (spin-polarised, cell with vacuum): 6.4 min (84 atoms, 18 k-points) and 12 min (56 atoms, 28 k-points) on 32 vCPUs (Intel Xeon).", "Together these used 53 vCPU-hours and 82 s of an H100.", "These runs were for 8 cuts of its faces together."]}}